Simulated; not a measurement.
{"formula": "Sr3Ti2O6", "space_group": "Immm", "property": "magnetic moments under pressure", "method": {"name": "r²SCAN+U (U = 1.4 eV on Ti), from cells of slightly less and more volume with the shape and atoms relaxed, at 0 K", "program": "dft", "known_error": "In our tests of r²SCAN on three strongly magnetic metals, the net moment's fall with pressure was within 12% of the measured one in two of them, but three times too small in YFe₂, and in 29 crystals whose d ln m/d ln V was 1 or more, another meta-GGA found no magnetic order in half, and typically differed by a factor of two in the rest."}, "notes": ["The remaining notes are on the crystal's structure and ground state.", "r²SCAN+U can choose the wrong magnetic order, or give one to a crystal that really has none.", "A U can give moments to a compound with one d electron that really has none, as it does the metal SrVO₃, and VO₂, whose ions really pair.", "With a U, an order of the d orbitals can distort a crystal far more than it really does."], "caution": "Some of these results are doubtful; see the notes after them.", "structure": {"cell": {"a": 3.866, "b": 3.98, "c": 20.189}, "sites": [["Sr", "2a", 0, 0, 0], ["Sr", "4i", 0, 0, 0.1837], ["Ti", "4i", 0, 0, 0.4026], ["O", "4i", 0, 0, 0.3052], ["O", "4j", 0.5, 0, 0.0927], ["O", "4j", 0.5, 0, 0.4158]], "relaxed_in": "r²SCAN+U (U = 1.4 eV on Ti)", "starting_structure": "a calculated one from the Alexandria database"}, "values": {"log_moment_slope_with_log_volume": 0.34, "hydrostatic_bulk_modulus_GPa": 123}, "ground_state": {"method": "r²SCAN+U", "program": "dft", "energy_above_hull_meV_per_atom": 64, "magnetic_order": "antiferromagnetic"}, "notes_on_the_results": {"notes": ["With 2% less and more volume (steps of 0.02 in ln V), and the shape and atoms relaxed, in the same magnetic order, the pressure changes by +2.56 and −2.35 GPa, which is a bulk modulus of 123 GPa. Each 1% of volume changes a by 0.25%, b by 0.27% and c by 0.49%.", "The integral of the spin density's size, which is 0.17 μB per atom, changes by −0.85% when squeezed and by +0.49% when stretched, so d ln m/d ln V is 0.34.", "Its elastic constants didn't settle whether the structure is mechanically stable, and these results are for it with its symmetry kept.", "The remaining notes are on the crystal's structure and ground state.", "The crystal's relaxation began in space group I4/mmm with 11 atoms in the primitive cell, and didn't keep that symmetry.", "The lowest calculated mixture of competing phases rests on the fitted energy of Ti, with which that metal's compounds are usually off by 0.1 eV for each of its atoms, and seldom by over 0.3. Alloys and other metal-rich compounds of Ti are left out in r²SCAN+U, and one of them might lower the mixture.", "Against the structure on which the magnetic orders were first compared, the lowest one's relaxation strains the crystal by up to 1.7% and shifts atoms by up to 0.10 Å.", "The crystal comes out as a metal with its U, which suits insulators: a U favours moments, and an order of charges or orbitals that would open a gap can be missed."]}, "run_times": {"this_property": ["r²SCAN+U relaxation in a fixed cell, 9 runs (22 atoms, 360 k-points, spin-polarised): from 59 s (2 steps) to 2.5 min (8 steps) on 16 vCPUs (AMD EPYC), summing to 15 min."]}}